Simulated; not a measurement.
{"formula": "HfCuGa", "space_group": "P6_3/mmc", "property": "phonon-limited electrical resistivity", "method": {"name": "An attempt at harmonic phonons and their coupling to the electrons by linear response in r²SCAN, without spin–orbit coupling", "program": "dft", "known_error": "In our tests, several metals that have been made had an imaginary phonon in PBEsol, and of the 48 that didn't, three had one in r²SCAN."}, "notes": ["The remaining notes are on the crystal's structure and ground state.", "A real form can lie above another if it is made at high pressure or temperature. DFT can also misrank two forms, as r²SCAN puts rutile above anatase, and hcp Co above bcc."], "caution": "The crystal's structure or ground state is in some doubt; see the notes after the results.", "values": {"resistivity_300K_microohm_cm": null}, "structure": {"cell": {"a": 4.194, "c": 6.29}, "sites": [["Hf", "2a", 0, 0, 0], ["Cu", "2c", "1/3", "2/3", 0.25], ["Ga", "2d", "1/3", "2/3", 0.75]], "relaxed_in": "r²SCAN", "starting_structure": "a calculated one from the Materials Project"}, "ground_state": {"method": "r²SCAN", "program": "dft", "energy_above_hull_meV_per_atom": 44, "magnetic_order": "none"}, "notes_on_the_results": {"notes": ["No value is given. In r²SCAN it has an imaginary harmonic phonon, of 14.7i meV at Γ. The crystal may distort, or be held by its atoms' own motion, or the functional may be wrong. In that phonon, Cu has 70% of the atoms' mean square displacement and Ga 30%. That displacement is 100% along c. Of the mean square motion between Cu and its nearest neighbours (Ga), nearly all is across the bonds.", "The remaining notes are on the crystal's structure and ground state.", "The crystal lies 44 meV per atom above another structure of this formula, one from Alexandria in space group P6_3mc."]}, "run_times": {"this_property": ["r²SCAN single point, 2 runs (6 atoms): 5 s (144 k-points) and 11 s (1,152 k-points) on 4 vCPUs (AMD EPYC).", "r²SCAN relaxation (6 atoms, 486 k-points, 4 steps): 11 s on 4 vCPUs (AMD EPYC).", "r²SCAN DFPT electron–phonon coupling with its ground state, Boltzmann resistivity and Eliashberg equations, stopped early after an imaginary phonon (6 atoms, 486 k-points, 18-point q-mesh): 85 s on 60 vCPUs (Intel Xeon).", "Together these used 87 vCPU-minutes."]}}